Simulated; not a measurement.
{"formula": "BaHfS3", "space_group": "R-3c", "property": "spin–orbit splittings at the band edges", "method": {"name": "r²SCAN with spin–orbit coupling", "program": "dft", "known_error": "In our tests on 11 semiconductors with no atom heavier than tellurium, r²SCAN's split-off energies were typically 5% under the measured ones (in Carrier and Wei, arXiv:cond-mat/0403409), while its gaps are usually too narrow, and its spin splittings have had only one test against measurement (Sakano et al., arXiv:1205.3005)."}, "notes": ["The bands, and so the gap, were made self-consistent with spin–orbit coupling, with no atom moved.", "The crystal has an inversion, which with time reversal keeps every level twofold, so no band's spins are split.", "The remaining notes are on the crystal's structure and ground state.", "The gap in r²SCAN is typically 20 to 30% too narrow, by our tests.", "With spin–orbit coupling a gap in r²SCAN is usually too narrow, so it needn't be nearer the real one than the gap without."], "caution": "The crystal's structure or ground state is in some doubt; see the notes after the results.", "structure": {"cell": {"a": 7.092, "c": 17.005}, "sites": [["Ba", "6a", 0, 0, 0.25], ["Hf", "6b", 0, 0, 0], ["S", "18e", 0.4467, 0, 0.25]], "relaxed_in": "r²SCAN", "starting_structure": "a calculated one from the Alexandria database"}, "values": {"r²SCAN_gap_without_the_coupling_eV": 1.51, "r²SCAN_gap_with_the_coupling_eV": 1.42, "valence_top_at": "Γ", "conduction_bottom_at": "Γ", "valence_spin_splitting_meV": 0, "valence_spin_splitting_coefficient_α_eV_Å": 0, "conduction_split_off_energy_eV": 0.22, "conduction_spin_splitting_meV": 0, "conduction_spin_splitting_coefficient_α_eV_Å": 0}, "ground_state": {"method": "r²SCAN", "program": "dft", "energy_above_hull_meV_per_atom": 7, "magnetic_order": "none"}, "notes_on_the_results": {"notes": ["Without the coupling, the conduction edge at Γ has three levels within 49 meV. With it, the second pair of levels there lies 5.5 meV higher than the first, and the third 224 meV higher. That fits one threefold level which the crystal field has split, with a split-off energy of 217 meV, though the levels' orbitals weren't examined.", "Without the coupling, the valence edge isn't a threefold level that lies clear of the other bands, so it gets no split-off energy.", "The remaining notes are on the crystal's structure and ground state.", "The crystal lies 7 meV per atom above another structure of this formula, one from the Materials Project in space group Pnma."]}, "run_times": {"this_property": ["r²SCAN+SOC single point with band energies (10 atoms, 50 k-points, with a search for the band edges over many further k-points): 11 s on 16 vCPUs (AMD EPYC)."]}}